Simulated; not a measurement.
{"material": "amorphous SiO₂/largely crystalline HfO₂ with an oxide layer of 75% Eu and 25% U", "family": "dipole layers between amorphous silica and largely crystalline hafnia", "design": {"dopant": "Eu", "codopant": "U", "share": 25}, "added_cations_1e14_per_cm2": {"Eu": 5.44, "U": 1.81}, "method": "Learned potentials made this structure. NEP89 quenched the two films, and PET-MAD relaxed them, and then, with every mass set to 25 u, melted the middle of the stack at 5000 K, held it at 3200 K for 4.5 ps, cooled it to 1400 K in 9 ps and then to 100 K, and relaxed it. r²SCAN in VASP at 420 eV (PAW, Γ point, dipole correction) then relaxed it for up to 12 steps, towards 0.12 eV/Å. Atoms tagged 0 stayed where the potentials put them, and those tagged 2 moved as one body. A threshold shift is the vacuum step of a blank, which is the same stack with a layer of HfO₂, less this stack's. The learned potential is poor for open 4f shells, so it melted Y in place of Eu, and only the DFT relaxation tells the two apart. There Eu is trivalent, with its 4f electrons held in the core, so their levels are left out of the gap. Our DFT code has no PAW file of Eu, Gd or Yb with 4f in the core, so VASP calculated these cells. The undoped ones are our DFT code's.", "check_against_measurements": "This method missed its check: for six elements, differences between mean shifts were 0.32 V off, where 0.25 was allowed and predicting no change gives 0.44. That supports a large change's direction, and not its size. The other quantities are unchecked. No measured shift was compared for Eu. No measured shift was compared for U.", "limits": "There is no silicon channel, gate metal or fixed charge, and the layer was put at the interface by hand. The potentials have no explicit long-range electrostatics. PET-MAD's energies favour large dipoles more than r²SCAN's do, so it probably exaggerates differences between layers. The slab's free faces can set its gap. The melt's height is fixed by an assumed volume for each oxide, which the added thickness mostly repeats.", "note": "This is one small glass. Its step scatters from glass to glass by 0.6 to 1.2 V, depending on the layer, so only the mean of many is a prediction. A state's shares are of its weight inside VASP's PAW spheres, and another division would give other shares.", "zero_of_the_shifts": "The blank only adds HfO₂ to HfO₂, which should shift nothing, yet its vacuum step lies 0.26 ± 0.05 V from that of the stack with no layer, for an unknown cause. So the zero of these shifts is unsure by about that much, and those from the blank were mostly more negative than the measured ones.", "threshold_shift_of_all_cells_V": {"mean": -0.337, "standard_error": 0.071, "cells": 123, "mean_from_the_stack_with_no_layer": -0.099}, "r2SCAN": {"vacuum_step_hafnia_less_silica_eV": -1.158, "slab_gap_eV": 1.739, "highest_filled_state_shares": {"O": 0.94, "Si": 0.0, "Hf": 0.06, "Eu": 0.0, "U": 0.0}, "lowest_empty_state_shares": {"O": 0.07, "Si": 0.0, "Hf": 0.01, "Eu": 0.0, "U": 0.92}, "threshold_shift_V": 0.103, "largest_force_left_eV_per_angstrom": 0.321, "dopants": {"Eu": {"effective_coordination_number": 5.36, "oxygen_bond_angstrom": 2.29, "share_of_its_oxygens_on_Si": 0.47, "share_of_its_oxygens_on_Hf": 0.6}, "U": {"effective_coordination_number": 5.24, "oxygen_bond_angstrom": 2.061, "share_of_its_oxygens_on_Si": 0.15, "share_of_its_oxygens_on_Hf": 0.77}}, "Si_O_Si_bridges": 42, "oxygens_on_one_Si": 12, "O_O_bonds": 0}, "structure_from_the_learned_potentials": {"cell_angstrom": [10.5, 10.5, 29.0], "elements": "O Si O O O Si Si Si Si O O Si O O Si O O Si O O O Si O O O O O Si Si Si O O O O O Si O Si O Si O O O Si Si O O O Si Si O O Si O Si O O O O O O Si O O Si O O O O O O Si Hf O O Hf O Hf O Hf O O Hf O Hf O O O O O Hf Hf Hf O O Hf O O O Hf O Hf O Hf O O O O Hf Hf Hf Hf O Hf O O O Hf O O O O O Hf O Hf O O O O Hf O O O O Hf O O O O O Hf O O O O Eu Eu O O Eu O O O Eu O O Eu O U O O U O O O Eu", "tags": "00010110100001111010110111100011010001011100000110011110100001100101011122221121112222111111222122112222111122111222211221212211111221112122221111111111111111111111111", "positions_angstrom": [[9.705, 2.914, 5.088], [5.353, 4.503, 6.499], [2.316, 9.972, 5.613], [6.688, 3.142, 10.015], [0.91, 6.389, 7.429], [9.174, 5.387, 11.651], [5.046, 9.753, 11.45], [0.956, 6.766, 5.829], [1.934, 8.908, 14.263], [6.154, 0.969, 7.694], [7.594, 1.298, 5.526], [10.492, 2.656, 8.238], [0.578, 3.699, 7.143], [7.887, 8.788, 10.014], [4.981, 2.886, 10.667], [2.06, 4.909, 9.545], [1.86, 10.127, 10.224], [9.18, 1.547, 5.865], [5.324, 10.06, 9.868], [6.654, 5.392, 6.12], [0.299, 5.277, 11.648], [2.123, 10.221, 11.814], [1.204, 1.643, 8.616], [9.138, 9.879, 12.211], [8.546, 5.905, 13.018], [6.198, 10.403, 12.392], [8.535, 3.843, 11.579], [7.882, 5.614, 7.125], [3.874, 9.891, 6.149], [2.011, 6.292, 8.614], [2.695, 4.987, 16.536], [6.472, 6.312, 9.854], [5.508, 2.968, 5.982], [4.628, 5.605, 14.072], [10.183, 0.298, 5.515], [0.75, 9.684, 6.078], [4.953, 0.424, 5.447], [7.842, 7.239, 9.482], [9.308, 1.839, 7.463], [1.666, 5.774, 10.956], [9.886, 10.389, 9.666], [2.029, 3.647, 14.256], [0.666, 5.363, 5.006], [6.073, 1.426, 6.129], [3.725, 6.947, 6.312], [9.153, 5.271, 6.28], [5.13, 4.514, 8.12], [4.561, 2.628, 12.15], [8.306, 2.727, 10.418], [10.303, 4.247, 5.822], [4.221, 5.457, 5.854], [9.655, 3.067, 9.557], [0.84, 0.087, 9.056], [2.095, 8.816, 12.644], [6.248, 4.722, 9.286], [3.804, 10.355, 7.713], [8.482, 7.341, 15.761], [2.442, 7.147, 5.376], [4.506, 8.368, 6.074], [0.769, 9.697, 7.711], [0.193, 8.203, 5.612], [6.347, 0.146, 13.987], [4.896, 8.203, 11.697], [7.91, 7.113, 7.775], [4.909, 0.551, 8.663], [1.375, 0.842, 12.723], [7.689, 4.542, 8.346], [4.43, 1.919, 9.479], [3.37, 6.848, 7.908], [1.622, 7.143, 9.995], [8.926, 6.356, 10.327], [8.695, 10.113, 10.714], [0.967, 6.58, 23.555], [0.958, 2.577, 21.987], [0.967, 5.103, 22.171], [4.465, 1.326, 23.568], [9.667, 1.236, 19.82], [2.499, 5.326, 18.522], [2.716, 5.429, 23.988], [0.768, 2.591, 19.782], [8.197, 2.06, 17.89], [10.002, 7.291, 18.205], [6.214, 3.989, 22.461], [6.217, 0.177, 23.994], [0.963, 1.322, 23.567], [7.963, 10.356, 22.173], [2.576, 3.656, 20.198], [5.977, 1.233, 19.914], [2.735, 9.285, 20.3], [0.779, 4.062, 18.179], [1.156, 3.356, 16.132], [4.581, 2.949, 19.664], [7.965, 6.578, 23.558], [4.461, 7.826, 21.98], [0.965, 10.358, 22.166], [9.622, 5.364, 18.842], [2.714, 2.619, 23.942], [7.96, 2.579, 21.982], [9.044, 10.048, 16.033], [9.683, 0.626, 17.624], [6.217, 7.869, 23.935], [7.964, 1.327, 23.566], [4.466, 10.354, 22.179], [2.715, 3.987, 22.466], [3.471, 1.338, 19.097], [4.355, 5.02, 19.058], [10.267, 1.938, 15.791], [8.324, 4.871, 17.454], [6.214, 9.24, 22.463], [9.714, 9.243, 22.452], [7.426, 8.889, 16.508], [2.784, 5.506, 14.49], [0.9, 9.563, 17.642], [4.465, 6.573, 23.563], [2.708, 7.872, 23.933], [9.707, 2.623, 23.944], [7.96, 7.828, 21.973], [2.571, 0.328, 17.143], [8.055, 6.201, 19.765], [9.716, 5.434, 23.985], [4.464, 5.102, 22.172], [6.856, 3.738, 15.372], [9.715, 7.874, 23.923], [4.532, 10.149, 19.614], [4.461, 2.575, 21.982], [2.713, 9.24, 22.458], [0.994, 6.1, 19.808], [6.437, 9.251, 14.797], [9.645, 3.8, 20.253], [5.549, 3.105, 17.808], [7.852, 8.23, 19.667], [9.716, 0.179, 23.983], [6.215, 5.427, 23.986], [4.052, 9.688, 17.806], [2.782, 2.046, 16.133], [7.778, 2.116, 19.9], [2.71, 0.177, 23.986], [6.711, 7.615, 17.991], [7.964, 5.106, 22.17], [0.967, 7.828, 21.969], [6.212, 2.62, 23.937], [9.713, 3.991, 22.466], [6.465, 3.781, 20.245], [8.313, 9.687, 18.347], [5.182, 1.141, 14.606], [0.127, 5.248, 15.614], [6.436, 5.416, 18.457], [9.758, 0.407, 14.021], [0.354, 9.09, 14.544], [4.946, 4.529, 10.474], [4.935, 6.162, 12.027], [6.34, 0.404, 16.945], [8.03, 1.162, 10.677], [2.404, 7.336, 18.21], [0.123, 7.595, 16.104], [2.739, 5.805, 12.174], [2.677, 10.103, 15.096], [3.239, 1.764, 13.8], [1.038, 1.537, 18.072], [1.057, 8.165, 19.448], [7.629, 1.11, 14.355], [3.715, 0.111, 11.938], [6.552, 2.103, 16.242], [2.182, 7.424, 14.905], [6.172, 9.087, 20.337], [9.812, 8.869, 20.331], [8.507, 5.297, 15.106]]}, "structure_after_r2SCAN": {"cell_angstrom": [10.5, 10.5, 29.0], "elements": "O Si O O O Si Si Si Si O O Si O O Si O O Si O O O Si O O O O O Si Si Si O O O O O Si O Si O Si O O O Si Si O O O Si Si O O Si O Si O O O O O O Si O O Si O O O O O O Si Hf O O Hf O Hf O Hf O O Hf O Hf O O O O O Hf Hf Hf O O Hf O O O Hf O Hf O Hf O O O O Hf Hf Hf Hf O Hf O O O Hf O O O O O Hf O Hf O O O O Hf O O O O Hf O O O O O Hf O O O O Eu Eu O O Eu O O O Eu O O Eu O U O O U O O O Eu", "tags": "00010110100001111010110111100011010001011100000110011110100001100101011122221121112222111111222122112222111122111222211221212211111221112122221111111111111111111111111", "positions_angstrom": [[9.705, 2.914, 5.088], [5.353, 4.503, 6.499], [2.316, 9.972, 5.613], [6.775, 3.111, 10.012], [0.91, 6.389, 7.429], [9.19, 5.425, 11.536], [5.198, 9.614, 11.302], [0.956, 6.766, 5.829], [2.18, 8.649, 14.029], [6.154, 0.969, 7.694], [7.594, 1.298, 5.526], [10.492, 2.656, 8.238], [0.578, 3.699, 7.143], [7.93, 8.773, 9.947], [5.136, 2.835, 10.677], [2.025, 4.895, 9.54], [2.02, 10.055, 10.065], [9.18, 1.547, 5.865], [5.421, 9.967, 9.74], [6.654, 5.392, 6.12], [0.323, 5.4, 11.725], [2.312, 10.056, 11.64], [1.204, 1.643, 8.616], [9.151, 9.702, 12.145], [8.262, 5.974, 12.735], [6.384, 10.254, 12.196], [8.658, 3.812, 11.6], [7.882, 5.614, 7.125], [3.874, 9.891, 6.149], [2.011, 6.292, 8.614], [2.864, 4.682, 16.307], [6.551, 6.278, 9.861], [5.508, 2.968, 5.982], [4.793, 5.398, 14.096], [10.183, 0.298, 5.515], [0.75, 9.684, 6.078], [4.953, 0.424, 5.447], [7.889, 7.229, 9.439], [9.308, 1.839, 7.463], [1.734, 5.773, 10.97], [9.986, 10.377, 9.721], [2.187, 3.398, 14.022], [0.666, 5.363, 5.006], [6.073, 1.426, 6.129], [3.725, 6.947, 6.312], [9.153, 5.271, 6.28], [5.13, 4.514, 8.12], [4.892, 2.524, 12.184], [8.378, 2.704, 10.434], [10.303, 4.247, 5.822], [4.221, 5.457, 5.854], [9.683, 3.1, 9.549], [0.9, 0.081, 9.034], [2.351, 8.624, 12.412], [6.269, 4.706, 9.268], [3.804, 10.355, 7.713], [8.656, 7.025, 15.521], [2.442, 7.147, 5.376], [4.506, 8.368, 6.074], [0.769, 9.697, 7.711], [0.193, 8.203, 5.612], [6.574, -0.129, 13.791], [5.032, 8.079, 11.595], [7.91, 7.113, 7.775], [4.909, 0.551, 8.663], [1.533, 0.635, 12.559], [7.689, 4.542, 8.346], [4.48, 1.883, 9.531], [3.37, 6.848, 7.908], [1.668, 7.143, 10.01], [9.034, 6.315, 10.165], [8.739, 10.06, 10.678], [1.277, 6.238, 23.204], [1.269, 2.236, 21.636], [1.277, 4.761, 21.82], [4.775, 0.984, 23.216], [9.907, 0.915, 19.55], [2.752, 4.942, 18.271], [3.027, 5.087, 23.636], [1.028, 2.237, 19.502], [8.465, 1.737, 17.624], [10.186, 6.975, 18.016], [6.524, 3.647, 22.11], [6.527, -0.164, 23.643], [1.273, 0.981, 23.216], [8.273, 10.014, 21.822], [2.846, 3.297, 19.875], [6.247, 0.879, 19.602], [3.036, 8.936, 19.975], [1.023, 3.684, 17.91], [1.361, 3.102, 15.87], [4.855, 2.585, 19.374], [8.276, 6.237, 23.207], [4.772, 7.485, 21.629], [1.275, 10.016, 21.815], [9.861, 5.008, 18.559], [3.024, 2.278, 23.591], [8.27, 2.237, 21.631], [9.343, 9.681, 15.819], [9.943, 0.293, 17.422], [6.528, 7.527, 23.584], [8.274, 0.986, 23.215], [4.776, 10.012, 21.828], [3.025, 3.645, 22.115], [3.774, 0.972, 18.794], [4.607, 4.63, 18.755], [10.484, 1.676, 15.669], [8.653, 4.515, 17.12], [6.525, 8.899, 22.112], [10.024, 8.902, 22.101], [7.656, 8.614, 16.257], [2.921, 5.268, 14.272], [1.196, 9.17, 17.4], [4.776, 6.232, 23.211], [3.019, 7.53, 23.582], [10.018, 2.281, 23.592], [8.271, 7.487, 21.622], [2.847, 0.01, 16.925], [8.266, 5.824, 19.422], [10.026, 5.092, 23.634], [4.774, 4.761, 21.821], [7.032, 3.486, 15.156], [10.026, 7.532, 23.572], [4.851, 9.79, 19.297], [4.772, 2.233, 21.631], [3.024, 8.898, 22.107], [1.225, 5.733, 19.503], [6.683, 8.945, 14.526], [9.924, 3.471, 19.955], [5.771, 2.726, 17.503], [8.157, 7.862, 19.351], [10.026, -0.163, 23.632], [6.525, 5.086, 23.635], [4.352, 9.35, 17.495], [2.951, 1.774, 15.959], [8.027, 1.762, 19.616], [3.02, -0.165, 23.635], [6.959, 7.339, 17.702], [8.275, 4.764, 21.819], [1.277, 7.486, 21.618], [6.522, 2.278, 23.586], [10.023, 3.649, 22.115], [6.741, 3.419, 19.91], [8.572, 9.37, 18.094], [5.419, 0.822, 14.487], [0.372, 4.994, 15.3], [6.659, 5.098, 18.019], [10.043, 0.204, 13.85], [0.589, 8.799, 14.222], [5.025, 4.475, 10.482], [5.374, 6.066, 12.12], [6.66, 0.068, 16.707], [8.13, 1.138, 10.692], [2.71, 6.966, 18.005], [0.316, 7.364, 15.866], [2.885, 5.688, 12.122], [2.889, 9.843, 14.883], [3.458, 1.559, 13.665], [1.316, 1.08, 17.912], [1.346, 7.8, 19.194], [7.843, 0.855, 14.183], [3.887, -0.004, 11.788], [6.851, 1.799, 16.007], [2.432, 7.191, 14.701], [6.489, 8.749, 20.01], [10.118, 8.574, 20.017], [8.712, 4.995, 14.766]]}, "run_times": ["melt and quench of 2 cells with the learned potential PET-MAD, 64 runs (167 atoms): 3,577 to 6,317 s each on 4 vCPUs (AMD EPYC, Intel Xeon).", "r²SCAN relaxation in VASP, 128 runs (167 atoms): 1,064 to 16,756 s each on 16 vCPUs (AMD EPYC, Intel Xeon).", "HSE06 single point in VASP, 4 runs (167 atoms): 1,799 to 2,546 s each on 16 vCPUs (AMD EPYC)."]}